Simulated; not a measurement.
{"formula": "Fe5Sn", "space_group": "P-3m1", "property": "relaxed structure and formation energy", "method": {"name": "r²SCAN", "program": "dft", "known_error": "On magnetic metals in our tests, it missed measured formation enthalpies by 0.08 eV per atom and volumes by 2% on average. Its competing phases and elements may have used one too. Put on one zero, their energies agreed within 0.13 meV per atom in nine of ten, but about one magnetic run in fifty ended in another state."}, "notes": ["A learned potential took the relaxation's first steps, and DFT finished it. No distortion of lower symmetry was looked for, except any that an order of spins or orbitals brings, so the crystal may be unstable against one.", "The values with spin–orbit coupling rest on a further run, with no atom moved and the spins started along c. All the others leave it out.", "The hull is built from a list of measured and predicted phases of these elements, in the same method. Most of those were relaxed by a learned potential and then loosely by DFT, which in a few left the potential's cell as it was.", "In our tests the cohesive energies of 22 transition metals missed by 0.4 eV per atom on average, and a compound carries its elements' errors in proportion.", "The states at the Fermi level are averaged over about 0.1 eV.", "A label such as Fe1 counts that element's sites, in the structure's order.", "The formation energy is relative to ferromagnetic bcc Fe and grey Sn.", "Our list of phases has no other structure of this formula, so none was compared.", "r²SCAN puts the magnetic metals Cr, Fe and Co too low in energy beside many of their compounds, so one that has been made can seem unstable, most of all where that element is among its competing phases. In our tests, the formation energies of CoSb, Co₂P, Zr₂Co, HfCo₂, FeGe, FeSi and Cr₃Si lay about 0.1 to 0.2 eV per atom above measured ones, but those of Pt's alloys with Cr or Fe (CrPt₃, FePt, FePt₃ and Fe₃Pt) lay about as far below. r²SCAN puts grey tin, the reference for Sn, about 0.1 eV per atom too far below white tin, the metal (against the real difference in Mehl et al., arXiv:2010.07168). So a metal's formation energy can be about 0.1 eV too high for each Sn atom, as our fit to measured intermetallics also finds, with a wide scatter. That changes its energy above the hull only where elemental Sn is a competing phase.", "r²SCAN can give a metal moments that are too large, or that the real one lacks, and can choose the wrong order."], "values": {"formation_energy_eV_per_atom": 0.049, "energy_above_hull_meV_per_atom": 49, "cohesive_energy_eV_per_atom": 4.38, "band_gap_eV": 0.0, "states_at_fermi_level_per_eV_per_atom": 0.56, "unenhanced_sommerfeld_coefficient_mJ_per_K2_per_mol_of_atoms": 1.32, "density_g_per_cm3": 8.38, "volume_Å3_per_atom": 13.14, "magnetic_order": "ferromagnetic", "kind_of_order_is_decided_in_this_method": true, "net_moment_μB_per_formula_unit": 13.06, "formation_energy_with_spin_orbit_eV_per_atom": 0.049, "band_gap_with_spin_orbit_eV": 0.0, "states_at_fermi_level_with_spin_orbit_per_eV_per_atom": 0.54, "dimensions_of_bonding": 3, "is_polar": false, "nearest_neighbours_Å": {"Fe–Fe": 2.43, "Fe–Sn": 2.61}, "neighbours": {"Fe1": "12 Fe (6 at 2.57 and 6 at 2.86 Å) and 2 Sn at 2.61 Å", "Fe2": "8 Fe at 2.43 to 2.79 Å and 3 Sn at 2.96 Å", "Fe3": "8 Fe (4 at 2.43 to 2.49 and 4 at 2.79 to 2.86 Å) and 3 Sn at 2.64 Å", "Sn": "14 Fe (2 at 2.61, 6 at 2.64 and 6 at 2.96 Å)"}, "lowest_mixture_of_other_formulas": [{"formula": "Fe", "share_of_atoms": 0.833}, {"formula": "Sn", "share_of_atoms": 0.167}], "energy_above_that_mixture_meV_per_atom": 49}, "structure": {"cell": {"a": 4.176, "c": 5.222}, "sites": [["Fe", "1a", 0, 0, 0], ["Fe", "2d", "1/3", "2/3", 0.1717], ["Fe", "2d", "1/3", "2/3", 0.7068], ["Sn", "1b", 0, 0, 0.5]], "relaxed_in": "r²SCAN", "before_relaxation": {"source": "a calculated one from the Alexandria database", "space_group": "P-3m1", "cell": {"a": 4.155, "c": 5.244}, "sites": [["Fe", "1a", 0, 0, 0], ["Fe", "2d", "1/3", "2/3", 0.1675], ["Fe", "2d", "1/3", "2/3", 0.7067], ["Sn", "1b", 0, 0, 0.5]]}}, "notes_on_the_results": {"notes": ["The relaxed crystal is itself among the listed phases, one from Alexandria."]}, "run_times": {"relaxation_and_ground_state": ["The learned potential PET-OMat, first guess at the structure, which DFT may not use (6 atoms): 9 s on 4 vCPUs (Intel Xeon).", "r²SCAN single point, 9 runs (6 atoms): from 6 s (800 k-points, light settings) to 18 s (1,152 k-points, spin-polarised, light settings) on 4 vCPUs (AMD EPYC), summing to 1.8 min.", "r²SCAN single point, 14 runs (spin-polarised): from 6 s (12 atoms, 400 k-points, light settings) to 28 s (24 atoms, 288 k-points, light settings) on 16 vCPUs (AMD EPYC), summing to 2.4 min.", "r²SCAN relaxation, 4 runs (spin-polarised): from 7 s (6 atoms, 486 k-points, 6 steps) to 10 s (12 atoms, 243 k-points, 6 steps) on 16 vCPUs (AMD EPYC), summing to 35 s.", "r²SCAN single point, 2 runs (6 atoms, 800 k-points, spin-polarised, light settings): 40 s to 3.2 min each on 4 vCPUs (AMD EPYC).", "r²SCAN single point with band energies (6 atoms, 1,152 k-points, bands at 330 k-points, spin-polarised): 13 s on 16 vCPUs (AMD EPYC).", "r²SCAN single point with density of states (6 atoms, 288 k-points, 2,304-point k-mesh for the density of states, spin-polarised): 8 s on 16 vCPUs (AMD EPYC).", "r²SCAN+SOC single point with density of states (6 atoms, 288 k-points, 2,304-point k-mesh for the density of states): 52 s on 16 vCPUs (AMD EPYC).", "Together these used 91 vCPU-minutes."]}}